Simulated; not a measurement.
{"formula": "Ba2PdAu4Ga3", "space_group": "P-4m2", "property": "optical response and colour of a metal", "method": {"name": "r²SCAN", "program": "dft", "known_error": "In our tests on 21 metals, its reflectance near 633 nm missed the measured one by 4 percentage points in the median, but by 19 to 28 in copper, TiN and AuAl₂, and in an earlier test by 38 in VN."}, "notes": ["The spectrum is that of independent particles, without local fields or spin–orbit coupling. The free electrons' damping isn't calculated, but taken as 0.1 eV. The transitions between bands are smeared by 0.1 eV, and their lifetimes, which would smooth peaks and dips, are left out.", "A reflectance is a flat surface's at normal incidence, and the colour is that of its mirror reflection in daylight. They and ε are means over polarisations. The film is free-standing and has that mean ε, and the sunlight is AM1.5G. The sphere is far smaller than the wavelength, and a value for a range is a mean over photon energy.", "r²SCAN puts the filled d bands of Au too high, so any transitions from them begin too low, in a true metal by some tenths of an eV.", "The lowest plasmon is taken as the first energy at which ε₁ rises through zero with an ε₂ under 2, or under 5 if that zero is sharp. The strongest peak of energy loss can lie far higher. Over 8 eV ε₁ often grazes zero, so the plasmon can be many eV wide, and another zero could have counted. Its energy hasn't been tested against measurement."], "structure": {"cell": {"a": 4.604, "c": 10.741}, "sites": [["Ba", "2g", 0, 0.5, 0.2425], ["Pd", "1a", 0, 0, 0], ["Au", "1c", 0.5, 0.5, 0.5], ["Au", "1d", 0, 0, 0.5], ["Au", "2g", 0, 0.5, 0.8623], ["Ga", "1b", 0.5, 0.5, 0], ["Ga", "2g", 0, 0.5, 0.6186]], "relaxed_in": "r²SCAN", "starting_structure": "a calculated one from the Alexandria database"}, "values": {"unscreened_plasma_energy_of_free_electrons_eV": 4.41, "least_unscreened_plasma_energy_over_polarisations_eV": 3.32, "polarisation_of_plasmon_and_onset": "across c", "lowest_plasmon_eV": 9.87, "interband_onset_eV": null, "reflectance_percent": {"450 nm": 59, "550 nm": 58, "633 nm": 62, "650 nm": 62}, "permittivity_at_633_nm": {"ε1": -8.0, "ε2": 15}, "interband_ε2": {"0.5 eV": 86, "0.75 eV": 47, "1 eV": 34, "1.25 eV": 22, "1.5 eV": 18, "2 eV": 15, "3 eV": 6.7, "5 eV": 6.5}, "plasmonic_quality_−ε1/ε2_at_633_nm": 0.52, "colour_CIELAB": {"L*": 81, "a*": 1, "b*": 1, "C*": 2}, "sunlight_absorbed_by_an_opaque_piece_percent": 35, "daylight_through_a_10_nm_film_percent": 31, "width_of_hyperbolic_range_eV": 0.0, "absorption_of_a_small_sphere_in_water_um2_per_um3": {"400 to 700 nm": 25, "700 to 1350 nm": 5.7}, "mean_interband_ε2_from_800_to_2500_nm": 36}, "ground_state": {"method": "r²SCAN", "program": "dft", "energy_above_hull_meV_per_atom": 96, "magnetic_order": "none"}, "notes_on_the_results": {"notes": ["The free electrons' plasma energy is 4.41 eV (4.9 across c and 3.3 along c). The plasmon is given for light polarised across c, where the crystal conducts best. That polarisation's ε₁ first rises through zero at 4.15 eV, but with an ε₂ of 3.3 that is too damped to count as a plasmon. With such a loss a zero counts only if its width is under a fifth of its energy, and this one's width is 1.00 eV. The lowest zero that is sharp, or has little loss, is the plasmon at 9.87 eV.", "Up to 8 eV, the mean ε₂ of the transitions between bands has a local peak of 6.4 at 5.0 eV. For light polarised across c, the ε₂ of the transitions between bands is already over 1 at 0.3 eV, the lowest energy that is looked at, so no onset is given. A clear window, in which it stays under 1 just above the plasmon, is looked for only where the plasmon lies under 5 eV.", "At 633 nm, depending on the polarisation, it reflects 64% across c and 57% along c, a contrast of 6 points by the unrounded values.", "Between 0.5 and 5 eV, a small sphere of it in water absorbs with its most prominent peak at 3.88 eV, where its cross-section for each volume is 77 μm² per μm³ and ε is −1.7 + 3.8i for the polarisation that absorbs most. The sphere's plasmon needs ε₁ near −3.5 and a small ε₂.", "From 3.47 eV to 3.74 eV, ε₁ is negative for one polarisation and positive for another, and that is the widest of several such stretches. But to count as hyperbolic it has to be larger in size than ε₂ in both, and no such range is 0.05 eV wide. Within that stretch it comes nearest at 3.60 eV, where ε is −2.3 + 4.7i across c and 1.3 + 5.4i along c."]}, "run_times": {"this_property": ["r²SCAN single point with independent-particle optics (10 atoms, 256 k-points, 128-point k-mesh for the optics, 161 bands, k·p interpolation between the k-points): 4.3 min on 4 vCPUs (Intel Xeon)."]}}